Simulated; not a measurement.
{"material": "amorphous Ta₈₆Hf₁₄ oxide", "family": "optical oxide films and glasses", "design": {"base": "Ta", "second": "Hf", "second_percent": 14, "third": null, "third_percent": 0, "fourth": null, "fourth_percent": 0}, "nominal_atomic_percent": {"Hf": 4.08, "O": 70.85, "Ta": 25.07}, "method": "One cell of this glass, which learned potentials quenched from the melt and DFT then relaxed. One cell's values scatter about the glass's. Springs kept the hot anions from pairing. So fast a quench leaves more disorder than a real glass has, and the composition may really crystallise or unmix. VASP then calculated the cells in r²SCAN+rVV10 at one k-point, without spin. A cell counts as relaxed if no force is over 0.15 eV/Å. A learned potential proposes how the ions follow a strain or a field, and directions in which it slides are pinned. That can leave one cell's modulus a fifth too high. The moduli are Voigt's averages, an upper bound. Neighbours are counted within 1.32 times the cation's usual distance to its three nearest anions, and their means are over the cations. The mean bond length averages each kind of bond's median. The formation energy is from the elements' crystals and molecules, whose runs had their own cutoff and k-meshes, with no correction. The electrons' responses are plain r²SCAN's. The spectrum is of independent electrons on a finer mesh, with the empty bands raised by HSE06's shift. Tauc's line is fitted where α is 30,000 to 200,000 per cm, and no gap is given where it ends well below the cells' lowest transitions. The index is at 633 nm, from ε∞ in a finite field, with that spectrum's dispersion.", "check_against_measurements": {"summary": "Against measurements on dense films and bulk glasses of oxides and oxynitrides, this method's mean error, and its root-mean-square error in a change, were: density 1% low and 5% (45 cases); Young's modulus 18% low and 21% (29 cases); index 1% high and 3% (34 cases); dielectric constant κ 3% low and 37% (76 cases); Tauc gap 13% low and 23% (31 cases, and 1 with no value). Over amorphous materials of all sorts, they were 1% high and 2% for 50 bond lengths, and 1% high and 13% for 53 coordination numbers. No formation energy or thermal conductivity was compared.", "properties": {"density": {"bar": "met", "least_change_taken_as_resolved": "12%"}, "Young's modulus": {"bar": "missed, with an error in a change of 21% (23% among films), against a bar of 11% and 64% for predicting no change", "least_change_taken_as_resolved": "26%"}, "refractive index": {"bar": "missed, with an error in a change of 4.1% among films, against a bar of 3.5% and 19% for predicting no change", "least_change_taken_as_resolved": "7%"}, "dielectric constant κ": {"bar": "missed, with an error in a change of 37% (45% among films), against a bar of 15% and 90% for predicting no change", "least_change_taken_as_resolved": "57%"}, "Tauc gap": {"bar": "missed, with an error in a change of 23%, against a bar of 9% and 39% for predicting no change", "least_change_taken_as_resolved": "26%"}, "mean bond length": {"bar": "missed, with an error in a change of 2.7% among films, against a bar of 2% and 22% for predicting no change", "least_change_taken_as_resolved": "4%"}, "mean coordination number": {"bar": "missed, with an error in a change of 13% (15% among films), against a bar of 10% and 69% for predicting no change", "least_change_taken_as_resolved": "17%"}}}, "atoms_in_the_cell": {"Hf": 4, "O": 68, "Ta": 24}, "density_g_per_cm3": 7.404, "youngs_modulus_gpa": 66.081, "mean_coordination": 5.571, "mean_bond_length_angstrom": 1.966, "formation_energy_ev_per_atom": -3.08, "static_dielectric_constant": 18.265, "refractive_index": 2.05, "tauc_gap_ev": 4.739, "bulk_modulus_gpa": 56.503, "shear_modulus_gpa": 25.317, "electronic_dielectric_constant": 4.039, "hse06_gap_between_levels_at_gamma_ev": 4.778, "failures": [], "structure_from_the_learned_potential": {"cubic_cell_side_angstrom": 11.238, "positions_angstrom": {"Hf": [[9.393, 8.243, 5.364], [9.866, 10.181, 8.527], [7.262, 7.519, 8.287], [7.421, 3.845, 0.684]], "O": [[6.126, 5.589, 4.602], [9.101, 6.364, 4.588], [8.522, 6.296, 9.466], [10.128, 6.278, 0.976], [3.733, 5.405, 3.189], [8.184, 11.183, 2.7], [8.858, 1.413, 5.636], [0.305, 2.781, 0.144], [3.436, 9.722, 0.447], [10.053, 8.294, 9.731], [4.948, 9.74, 6.831], [2.121, 9.998, 2.871], [10.439, 9.145, 6.92], [9.128, 3.89, 1.764], [10.309, 1.886, 3.481], [6.362, 7.822, 10.14], [3.989, 6.388, 0.09], [1.586, 1.744, 8.82], [1.367, 7.175, 3.027], [5.296, 7.301, 7.775], [10.789, 10.477, 3.872], [0.305, 4.057, 2.53], [7.112, 7.903, 5.925], [2.551, 7.801, 5.918], [6.702, 1.663, 4.183], [3.692, 5.407, 6.195], [6.378, 0.515, 6.621], [2.622, 8.488, 8.264], [6.612, 4.18, 10.078], [6.233, 9.863, 4.135], [7.551, 1.871, 0.166], [2.588, 3.93, 10.331], [3.319, 1.581, 0.422], [7.689, 2.674, 7.924], [8.846, 10.944, 10.092], [0.685, 9.871, 8.881], [1.769, 7.822, 10.662], [10.706, 0.564, 7.634], [8.566, 8.591, 3.414], [1.598, 10.496, 6.354], [1.772, 4.184, 4.392], [8.542, 10.207, 5.408], [0.5, 6.96, 7.585], [4.496, 0.279, 2.403], [1.581, 5.306, 1.017], [2.899, 5.912, 8.748], [5.889, 0.599, 9.279], [0.18, 8.249, 4.939], [0.935, 1.98, 5.578], [1.783, 1.424, 2.667], [9.056, 6.979, 7.059], [9.874, 4.558, 8.003], [5.765, 8.234, 1.958], [9.16, 4.007, 10.551], [5.591, 3.345, 5.956], [0.242, 5.591, 10.071], [5.898, 3.129, 1.805], [3.388, 1.127, 7.073], [7.122, 5.423, 7.53], [7.829, 9.452, 7.921], [4.088, 2.834, 3.927], [6.81, 5.763, 1.017], [11.011, 8.959, 1.495], [8.224, 8.522, 0.858], [1.491, 11.164, 11.131], [8.161, 3.918, 5.477], [3.554, 10.617, 9.164], [6.578, 10.507, 0.804]], "Ta": [[7.171, 0.292, 10.642], [6.699, 9.787, 5.945], [10.561, 4.374, 0.711], [7.242, 2.282, 6.105], [7.226, 9.438, 2.458], [1.227, 0.947, 7.091], [0.638, 8.996, 3.203], [2.266, 5.946, 10.531], [5.332, 1.866, 2.991], [2.204, 9.619, 10.058], [8.018, 4.286, 8.891], [1.155, 8.695, 6.895], [1.894, 5.407, 2.906], [9.866, 7.988, 0.353], [2.859, 11.189, 1.439], [4.574, 4.542, 4.846], [5.707, 7.102, 0.468], [3.566, 6.972, 7.36], [7.752, 5.697, 5.638], [1.91, 2.258, 10.578], [4.693, 0.094, 7.825], [10.345, 6.226, 8.597], [9.312, 0.388, 4.098], [0.821, 2.557, 3.717]]}}, "structure_relaxed_by_dft": {"cubic_cell_side_angstrom": 11.128, "positions_angstrom": {"Hf": [[9.257, 8.216, 5.253], [9.741, 10.113, 8.421], [7.16, 7.462, 8.238], [7.312, 3.815, 0.796]], "O": [[6.01, 5.437, 4.51], [8.959, 6.322, 4.538], [8.449, 6.268, 9.465], [9.986, 6.181, 1.021], [3.843, 5.291, 2.997], [8.01, 11.069, 2.516], [8.961, 1.424, 5.701], [0.291, 2.713, 0.325], [3.429, 9.569, 0.39], [9.961, 8.23, 9.543], [4.803, 9.731, 6.723], [2.074, 9.952, 2.836], [10.333, 9.121, 6.78], [9.006, 3.8, 1.922], [10.269, 1.83, 3.407], [6.19, 7.676, 10.035], [3.87, 6.261, 0.167], [1.508, 1.722, 8.793], [1.459, 7.162, 2.949], [5.233, 7.266, 7.61], [10.502, 10.336, 3.752], [0.297, 4.14, 2.75], [7.019, 7.834, 5.83], [2.561, 7.75, 5.775], [7.078, 1.544, 4.155], [3.701, 5.261, 6.113], [6.325, 0.547, 6.527], [2.61, 8.414, 8.143], [6.502, 4.163, 10.072], [6.086, 9.837, 4.056], [7.359, 1.833, 0.324], [2.526, 3.848, 10.251], [3.377, 1.546, 0.389], [7.674, 2.625, 7.983], [8.8, 10.904, 10.007], [0.681, 9.827, 8.74], [1.728, 7.729, 10.507], [10.565, 0.612, 7.565], [8.409, 8.5, 3.335], [1.583, 10.456, 6.217], [2.156, 4.051, 4.29], [8.381, 10.159, 5.321], [0.538, 6.89, 7.418], [4.617, 0.215, 2.28], [1.471, 5.184, 1.013], [2.875, 5.828, 8.63], [5.822, 0.717, 9.15], [0.178, 8.159, 4.845], [0.898, 2.086, 5.574], [1.853, 1.434, 2.611], [8.962, 6.975, 7.014], [9.761, 4.528, 7.967], [5.566, 8.169, 1.97], [9.061, 3.963, 10.562], [5.645, 3.25, 5.834], [0.228, 5.589, 9.949], [5.86, 3.131, 2.04], [3.313, 1.275, 6.99], [7.053, 5.388, 7.503], [7.689, 9.395, 7.853], [4.18, 2.433, 4.018], [6.716, 5.715, 1.128], [10.85, 8.834, 1.396], [8.059, 8.355, 0.803], [1.495, 11.067, 11.044], [8.172, 3.909, 5.464], [3.51, 10.575, 9.032], [6.452, 10.273, 0.609]], "Ta": [[7.086, 0.322, 10.5], [6.551, 9.713, 5.866], [10.426, 4.295, 0.86], [7.318, 2.291, 6.14], [7.081, 9.353, 2.367], [1.193, 0.982, 7.04], [0.577, 8.943, 3.117], [2.199, 5.823, 10.383], [5.534, 1.664, 3.063], [2.199, 9.499, 9.912], [7.939, 4.284, 8.908], [1.143, 8.653, 6.758], [1.977, 5.39, 2.832], [9.704, 7.845, 0.276], [2.916, 11.055, 1.412], [4.434, 4.322, 4.708], [5.57, 7.001, 0.517], [3.519, 6.868, 7.202], [7.587, 5.66, 5.559], [1.859, 2.162, 10.557], [4.622, 0.217, 7.711], [10.249, 6.229, 8.455], [9.07, 0.49, 4.028], [0.89, 2.53, 3.706]]}}, "run_times": ["melt and quench on the learned potential PET-MAD-S 1.6 (with VASP's single points, to correct its pressure), 5 runs (96 to 103 atoms): 7,028 to 13,793 s each on 4 vCPUs (AMD EPYC).", "r²SCAN+rVV10 relaxation in VASP, 6 runs (96 to 103 atoms): 647 to 2,172 s each on 16 vCPUs (AMD EPYC, Intel Xeon).", "r²SCAN response to a field in VASP, 4 runs (96 to 103 atoms): 2,270 to 3,712 s each on 16 vCPUs (AMD EPYC).", "r²SCAN+rVV10 force constants in VASP, 4 runs (96 to 103 atoms): 727 to 1,064 s each on 16 vCPUs (AMD EPYC, Intel Xeon).", "r²SCAN+rVV10 elastic constants in VASP, 6 runs (96 to 103 atoms): 820 to 3,061 s each on 16 vCPUs (AMD EPYC, Intel Xeon).", "HSE06 levels in VASP, 4 runs (96 to 103 atoms): 283 to 491 s each on 16 vCPUs (AMD EPYC, Intel Xeon).", "r²SCAN optical spectrum in VASP, 4 runs (96 to 103 atoms): 450 to 1,815 s each on 16 vCPUs (AMD EPYC).", "r²SCAN response to a field in VASP (again, by damped steps, as the Born charges had missed their sum rule) (96 atoms): 4,203 s on 16 vCPUs (AMD EPYC).", "melt and quench on the learned potential PET-MAD-S 1.6 (96 atoms): 4,670 s on 4 vCPUs (Intel Xeon)."]}